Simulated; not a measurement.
{"film": "amorphous In–Ga–Zn oxide (In:Ga:Zn = 4:1:1)", "defect": "none", "method": "Plane-wave PAW DFT in VASP 6.6.1, with the potentials In_d, Ga_d_GW, Zn, O and H, at 450 eV, in a periodic amorphous cell of about 72 metal atoms, made self-consistent at the one k-point (¼, ¼, ¼). Each run begins with a rough one in PBEsol, which in a charged cell gives a BRMIX warning, as it starts from neutral atoms. Every run is a single point at a structure that r²SCAN relaxed in our DFT code, in a cell that a learned potential had quenched. r²SCAN and LAK are meta-GGAs, and HSE06 is a screened hybrid. A quadrupole coupling, as NMR sees it, is C_Q = eQV_zz/h, where V_zz is the largest principal value in size of the electric field gradient at the nucleus, with the atoms at rest and no spin. η is that tensor's asymmetry, from 0 to 1, and near 1 the sign of C_Q means little. Q is 2.85783 for ²H, −25.58 for ¹⁷O, 772 for ¹¹⁵In, 107 for ⁷¹Ga and 122 for ⁶⁷Zn, in mb (Pyykkö, Mol. Phys. 116, 1328, 2018), the last good to 8%. The cores are frozen, so their polarisation is left out. Semicore r²SCAN frees the s and p shells under the metals' d shells, with their _sv_GW potentials at 520 eV. In, Ga and Zn count as bonded to O within 2.65, 2.35 and 2.5 Å, and to H within 2.45, 2.2 and 2.25, and H to O within 1.3.", "film's_making": "The film is modelled by 7 cubic, periodic and stoichiometric cells of 174 atoms, with no surface and no hydrogen of their own. A learned potential cooled each from a melt, at 10 K/ps from 1,900 to 700 K, at no pressure. 1 more of this film's cells was dropped for beginning to crystallise. r²SCAN relaxed the cells to zero pressure, though a cube keeps a shear stress of about 1 GPa, and aged them: it put a vacancy (neutral, and +2) or a proton at each O, or a hydride beside each metal atom, relaxed, undid that and relaxed again, and kept any form that was over 0.04 eV lower with no O–O or metal–metal bond. A wider search can still find lower ones. A sputtered or ALD film isn't made so, and its structure may differ.", "known_errors": "Against PySCF's r²SCAN with all electrons in 11 small molecules, the gradients at In, Ga and Zn were on average 10 to 12% too small with the usual potentials, and 2 to 4% with semicore ones, which free the next s and p shells. With either they were about 4% too small at O, and 3% too large at H. In four cells of amorphous InGaZnO₄, semicore potentials raised In's by 10%, Ga's by 9% and Zn's by 4%. No value here is corrected for that. In five defects' cells with the usual potentials, a cutoff of 600 eV or four k-points moved an element's in r²SCAN by under 1% on average. No larger cell was tried, and no second code has repeated a film.", "lab_check": "Against seven measured couplings of Zn, Ga and O in crystalline oxides and hydroxides, r²SCAN's median miss was 20%, which misses our bar of 15%, LAK's 20% and HSE06's 18%. r²SCAN's were 20 to 26% too small at three Ga, 43% at the one Zn, and up to 17% too large at three O. With semicore potentials, which we tried afterwards, its median miss was 18%. We found none at In or H, or in a film.", "series": "Quadrupole couplings: perfect cells of amorphous In–Ga–Zn oxide (In:Ga:Zn = 4:1:1)", "cell": {"name": "cell 2", "atoms": "In48 Ga12 Zn12 O102", "side_Å": 13.23, "film's_density_g/cm³": 6.37}, "¹¹⁵In": {"columns": "the atom (and its neighbours), its shortest and longest bonds in Å, C_Q in MHz in r²SCAN, LAK, HSE06 and semicore r²SCAN, and η in r²SCAN", "rows": ["0 (6 O) 2.06 2.39 -170 -169 -180 -191 0.26", "1 (6 O) 2.06 2.52 314 313 329 334 0.90", "2 (5 O) 2.02 2.25 -200 -198 -212 -216 0.06", "3 (5 O) 2.08 2.25 -136 -134 -143 -145 0.91", "4 (6 O) 2.05 2.35 -224 -222 -235 -236 0.94", "5 (6 O) 2.12 2.31 -186 -185 -198 -205 0.73", "6 (5 O) 2.06 2.29 -130 -129 -136 -137 0.93", "7 (5 O) 2.05 2.46 217 213 230 246 0.87", "8 (6 O) 2.12 2.46 281 278 297 304 0.46", "9 (5 O) 2.04 2.33 109 109 113 110 0.73", "10 (6 O) 2.12 2.24 139 136 148 160 0.05", "11 (6 O) 2.13 2.22 118 116 122 140 0.37", "12 (6 O) 2.11 2.30 -142 -141 -149 -149 0.75", "13 (5 O) 2.05 2.26 -356 -355 -378 -381 0.66", "14 (5 O) 2.06 2.25 -81 -80 -88 -78 0.09", "15 (5 O) 2.00 2.63 171 168 178 180 0.23", "16 (6 O) 2.11 2.29 -122 -121 -128 -126 0.54", "17 (5 O) 2.05 2.19 82 81 84 -98 0.96", "18 (5 O) 2.08 2.27 -93 -92 -99 -104 0.67", "19 (6 O) 2.11 2.31 222 219 235 260 0.24", "20 (5 O) 1.99 2.40 369 367 390 376 0.30", "21 (5 O) 2.08 2.17 100 99 105 104 0.98", "22 (6 O) 2.12 2.33 145 143 152 159 0.55", "23 (5 O) 2.07 2.33 -275 -273 -294 -299 0.32", "24 (5 O) 2.07 2.37 236 233 246 252 0.46", "25 (5 O) 2.08 2.28 -158 -157 -169 182 0.98", "26 (6 O) 2.07 2.50 183 181 192 196 0.67", "27 (6 O) 2.15 2.26 199 196 210 218 0.44", "28 (6 O) 2.09 2.44 213 212 224 234 0.89", "29 (5 O) 2.05 2.31 -176 -175 -187 -186 0.62", "30 (4 O) 1.99 2.06 -129 -128 -135 -137 0.81", "31 (6 O) 2.05 2.63 367 366 384 389 0.48", "32 (6 O) 2.09 2.32 261 258 274 285 0.98", "33 (5 O) 2.08 2.17 267 263 281 289 0.78", "34 (5 O) 2.08 2.21 189 188 198 208 0.97", "35 (6 O) 2.05 2.27 -133 -133 -141 -150 0.41", "36 (6 O) 2.13 2.30 160 158 168 174 0.60", "37 (6 O) 2.14 2.28 -157 -156 -168 -174 0.62", "38 (6 O) 2.04 2.33 -143 -143 -149 156 0.92", "39 (6 O) 2.11 2.49 157 157 166 174 0.91", "40 (5 O) 2.04 2.47 264 261 279 272 0.66", "41 (5 O) 2.04 2.30 339 334 357 374 0.44", "42 (5 O) 2.09 2.22 282 280 296 308 0.82", "43 (6 O) 2.08 2.37 240 238 253 261 0.93", "44 (5 O) 2.10 2.13 -140 -139 -147 -148 0.41", "45 (5 O) 2.04 2.31 -172 -170 -182 -192 0.55", "46 (5 O) 2.07 2.22 263 260 278 295 0.46", "47 (6 O) 2.10 2.26 138 137 144 155 0.65"], "mean_size_of_C_Q_MHz": {"all": {"r²SCAN": 195, "LAK": 193, "HSE06": 205, "semicore r²SCAN": 211}, "the 24 with 5 O": {"r²SCAN": 200, "LAK": 198, "HSE06": 211, "semicore r²SCAN": 216}, "the 23 with 6 O": {"r²SCAN": 192, "LAK": 190, "HSE06": 202, "semicore r²SCAN": 210}}}, "⁷¹Ga": {"columns": "the atom (and its neighbours), its shortest and longest bonds in Å, C_Q in MHz in r²SCAN, LAK, HSE06 and semicore r²SCAN, and η in r²SCAN", "rows": ["48 (4 O) 1.85 1.91 31.5 31.6 32.7 34.4 0.20", "49 (5 O) 1.85 2.07 -12.1 -12.1 -12.5 -12.6 0.23", "50 (4 O) 1.81 1.91 17.3 17.3 18.0 18.6 0.80", "51 (5 O) 1.83 2.13 -25.0 -25.3 -26.1 -27.1 0.68", "52 (4 O) 1.81 1.88 14.1 14.2 14.7 15.6 0.48", "53 (5 O) 1.85 2.07 -12.1 -12.3 -12.7 -13.2 0.16", "54 (4 O) 1.81 1.89 -12.9 -12.9 -13.4 -13.6 0.33", "55 (5 O) 1.88 2.00 7.6 7.5 7.8 8.1 0.40", "56 (5 O) 1.84 2.24 16.7 16.9 17.2 17.5 0.50", "57 (4 O) 1.83 1.88 11.5 11.3 11.8 12.3 0.63", "58 (4 O) 1.79 1.92 18.6 18.6 19.2 19.9 0.59", "59 (4 O) 1.81 1.88 14.4 14.5 15.1 15.5 0.84"], "mean_size_of_C_Q_MHz": {"all": {"r²SCAN": 16.2, "LAK": 16.2, "HSE06": 16.8, "semicore r²SCAN": 17.4}, "the 7 with 4 O": {"r²SCAN": 17.2, "LAK": 17.2, "HSE06": 17.8, "semicore r²SCAN": 18.5}, "the 5 with 5 O": {"r²SCAN": 14.7, "LAK": 14.8, "HSE06": 15.3, "semicore r²SCAN": 15.7}}}, "⁶⁷Zn": {"columns": "the atom (and its neighbours), its shortest and longest bonds in Å, C_Q in MHz in r²SCAN, LAK, HSE06 and semicore r²SCAN, and η in r²SCAN", "rows": ["60 (4 O) 1.92 2.15 -15.7 -16.0 -16.3 -15.9 0.95", "61 (4 O) 1.89 2.03 -20.5 -20.7 -21.6 -21.6 0.64", "62 (3 O) 1.82 1.94 56.8 57.5 57.7 58.1 0.49", "63 (5 O) 2.01 2.18 26.5 27.3 26.7 27.1 0.14", "64 (5 O) 1.92 2.16 -19.0 -19.4 -19.8 -19.2 0.76", "65 (4 O) 1.96 2.10 46.8 48.0 46.8 49.4 0.20", "66 (4 O) 1.95 2.03 -16.2 -16.3 -16.9 -16.9 0.43", "67 (4 O) 1.92 2.14 34.1 34.7 34.5 35.5 0.94", "68 (6 O) 2.05 2.40 13.9 14.4 14.1 14.0 0.34", "69 (4 O) 1.91 2.15 34.8 35.5 35.0 36.7 0.22", "70 (5 O) 1.94 2.19 30.5 31.0 30.6 31.2 0.51", "71 (3 O) 1.90 1.92 50.8 51.7 51.1 53.0 0.24"], "mean_size_of_C_Q_MHz": {"all": {"r²SCAN": 30.5, "LAK": 31.0, "HSE06": 30.9, "semicore r²SCAN": 31.6}, "the 6 with 4 O": {"r²SCAN": 28.0, "LAK": 28.5, "HSE06": 28.5, "semicore r²SCAN": 29.3}, "the 3 with 5 O": {"r²SCAN": 25.4, "LAK": 25.9, "HSE06": 25.7, "semicore r²SCAN": 25.9}}}, "¹⁷O": {"columns": "the atom (and its neighbours), its shortest and longest bonds in Å, C_Q in MHz in r²SCAN, LAK, HSE06 and semicore r²SCAN, and η in r²SCAN", "rows": ["72 (In2GaZn) 1.89 2.37 1.00 0.99 1.05 1.00 0.86", "73 (InGa2) 1.89 2.06 -4.62 -4.34 -4.80 -4.60 0.90", "74 (In4) 2.10 2.31 -2.38 -2.27 -2.44 -2.33 0.93", "75 (In4) 2.16 2.28 2.68 2.58 2.81 2.68 0.71", "76 (In3Zn) 1.92 2.30 -0.91 -0.89 -0.95 -0.90 0.83", "77 (In3Ga) 1.91 2.47 2.60 -2.43 2.75 2.59 0.99", "78 (In2GaZn) 2.12 2.20 1.67 -1.53 1.80 1.67 0.95", "79 (In2Ga2) 1.88 2.63 4.06 3.89 4.18 4.06 0.64", "80 (In4) 2.13 2.28 -1.79 -1.64 -1.89 -1.76 0.60", "81 (In2Zn2) 1.94 2.19 -3.15 -2.95 -3.40 -3.14 0.37", "82 (In2GaZn) 1.91 2.15 3.14 2.91 3.36 3.15 0.61", "83 (In3Zn) 2.06 2.39 3.07 2.81 3.31 3.05 0.34", "84 (In4) 2.13 2.37 -2.60 -2.47 -2.72 -2.57 0.48", "85 (In2Zn2) 2.05 2.15 -1.28 -1.10 -1.42 -1.29 0.59", "86 (In2Zn) 1.92 2.09 4.25 3.90 4.45 4.24 0.30", "87 (In2Ga) 1.85 2.05 4.46 4.03 4.74 4.45 0.13", "88 (In2Ga) 1.84 2.17 -3.92 -3.64 -4.13 -3.92 0.72", "89 (In2Ga2) 2.00 2.24 2.46 2.30 2.59 2.46 0.62", "90 (In2Ga) 1.88 2.15 4.89 4.52 5.13 4.89 0.54", "91 (In4) 2.10 2.23 -2.61 -2.51 2.73 -2.59 0.97", "92 (In4) 2.06 2.28 2.49 2.38 2.56 2.46 0.90", "93 (In2Ga) 1.79 2.10 5.38 4.99 5.63 5.38 0.41", "94 (In2Ga) 1.85 2.19 4.50 4.10 4.81 4.50 0.65", "95 (In4) 2.08 2.50 -2.54 -2.43 -2.63 -2.53 0.42", "96 (In3Zn) 2.02 2.32 3.04 2.88 3.22 3.03 0.90", "97 (In4) 2.14 2.21 0.93 0.83 1.05 0.94 0.43", "98 (In3) 2.08 2.17 3.33 3.06 3.50 3.32 0.69", "99 (In2GaZn) 2.00 2.24 -1.91 -1.81 -2.01 -1.91 0.37", "100 (In2Ga) 1.84 2.07 5.30 5.01 5.49 5.29 0.05", "101 (In2Ga) 1.85 2.17 4.38 4.01 4.68 4.38 0.21", "102 (In2Zn) 1.94 2.08 4.98 4.66 5.19 4.97 0.45", "103 (In3Zn) 1.86 2.36 1.41 1.38 1.37 1.40 0.72", "104 (In4) 2.16 2.26 1.88 1.71 1.97 1.86 0.71", "105 (In3Zn) 2.03 2.31 2.75 2.64 2.87 2.74 0.56", "106 (In3Zn) 2.07 2.25 2.49 -2.27 2.74 2.49 0.96", "107 (In4) 2.10 2.26 3.01 2.87 3.12 2.99 0.27", "108 (In3) 2.07 2.13 3.97 3.64 4.23 3.96 0.38", "109 (InGaZn) 1.84 2.12 5.53 5.12 5.77 5.53 0.14", "110 (In3Zn) 2.04 2.29 1.50 1.36 1.65 1.51 0.14", "111 (In4) 2.10 2.33 2.30 2.13 2.42 2.28 0.92", "112 (In3Ga) 1.92 2.44 -1.97 -1.91 -2.01 -1.98 0.65", "113 (In2Zn) 1.96 2.12 5.90 5.53 6.11 5.89 0.46", "114 (In4) 2.10 2.24 -1.96 -1.81 -2.04 -1.94 0.36", "115 (In2Zn) 1.91 2.10 3.91 3.54 4.13 3.92 0.90", "116 (In4) 2.17 2.31 -1.97 -1.96 -2.04 -1.95 0.56", "117 (In3) 2.05 2.22 5.63 5.22 5.95 5.63 0.47", "118 (In3) 2.06 2.17 4.82 4.49 5.08 4.82 0.35", "119 (In4) 2.11 2.31 -2.31 -2.26 -2.37 -2.28 0.75", "120 (In2Zn2) 2.01 2.22 -2.03 -2.04 -2.10 -2.02 0.66", "121 (In4) 2.08 2.31 -1.76 -1.67 -1.85 -1.76 0.52", "122 (InGaZn) 1.88 2.14 3.88 3.63 4.04 3.87 0.31", "123 (InGa2) 1.81 2.35 4.71 4.32 4.98 4.74 0.81", "124 (In3) 2.05 2.16 -4.29 -4.02 -4.49 -4.26 0.96", "125 (In3) 2.04 2.11 4.41 4.03 4.70 4.41 0.61", "126 (In4) 2.10 2.27 2.48 2.32 2.58 2.45 0.59", "127 (In2Ga) 1.83 2.14 4.70 4.35 4.90 4.70 0.83", "128 (In3Ga) 2.09 2.27 -3.58 -3.44 -3.69 -3.55 0.48", "129 (In3Zn) 2.06 2.33 2.46 2.28 2.64 2.46 0.24", "130 (In3Zn) 2.14 2.19 3.34 3.18 3.51 3.33 0.33", "131 (In2Ga) 1.85 2.14 4.85 4.43 5.12 4.86 0.71", "132 (InGaZn2) 1.81 2.17 3.13 2.95 3.24 3.13 0.77", "133 (In3Zn) 2.09 2.40 3.18 2.96 3.35 3.16 0.49", "134 (In3Ga) 1.95 2.31 -1.94 -1.79 -2.06 -1.91 0.80", "135 (In2Ga) 1.82 2.08 3.84 3.53 4.05 3.83 0.42", "136 (In4) 2.05 2.46 -2.63 -2.41 -2.83 -2.62 0.45", "137 (In3) 2.05 2.15 5.10 4.63 5.42 5.09 0.54", "138 (Ga2Zn) 1.81 1.95 5.36 4.96 5.56 5.37 0.12", "139 (In2Zn2) 1.97 2.29 -3.19 -2.96 -3.40 -3.18 0.95", "140 (In3Zn) 2.06 2.29 -3.45 -3.24 -3.67 -3.42 0.31", "141 (In4) 2.14 2.63 -1.57 -1.41 -1.70 -1.56 0.42", "142 (In2Zn2) 1.92 2.40 3.21 2.96 3.43 3.21 0.32", "143 (InGaZn2) 1.83 2.17 -2.48 -2.40 -2.59 -2.48 0.22", "144 (In3Zn) 2.14 2.19 3.28 2.92 3.62 3.28 0.22", "145 (InGa2Zn) 1.88 2.49 4.73 4.31 4.99 4.73 0.20", "146 (In3) 2.00 2.11 5.19 4.72 5.51 5.19 0.30", "147 (InGaZn) 1.81 2.08 5.05 4.63 5.27 5.04 0.43", "148 (InGa2) 1.83 2.11 4.29 3.97 4.51 4.30 0.80", "149 (In2Zn) 1.96 2.07 5.41 5.02 5.66 5.41 0.64", "150 (In4) 2.06 2.27 -1.90 -1.74 -2.03 -1.88 0.36", "151 (InGa2) 1.84 2.22 4.18 3.87 4.39 4.18 0.80", "152 (In2Ga) 1.90 2.19 4.49 4.25 4.70 4.50 0.82", "153 (In3Zn) 2.01 2.27 -1.29 -1.20 -1.38 -1.26 0.66", "154 (In2Ga) 1.81 2.15 5.83 5.51 6.02 5.82 0.74", "155 (In4) 2.08 2.52 3.14 2.96 3.26 3.12 0.41", "156 (In3) 2.07 2.23 4.91 4.56 5.18 4.89 0.87", "157 (In3Zn) 2.05 2.24 1.79 1.62 1.96 1.79 0.33", "158 (InGa2) 1.88 2.13 5.87 5.43 6.12 5.87 0.23", "159 (In2Ga) 1.81 2.28 4.64 4.35 4.90 4.65 0.49", "160 (In3Ga) 1.84 2.46 1.72 1.51 1.86 1.73 0.74", "161 (In2GaZn) 1.92 2.28 2.77 2.61 2.82 2.77 0.84", "162 (InZn2) 1.82 2.06 3.75 3.40 3.92 3.75 0.50", "163 (In3Ga) 1.87 2.28 3.45 3.24 3.65 3.45 0.75", "164 (InGaZn) 1.85 2.15 4.69 4.31 4.93 4.69 0.84", "165 (In2Zn) 1.91 2.11 5.58 5.29 5.76 5.57 0.50", "166 (In4) 2.13 2.28 1.48 1.45 1.53 1.46 0.79", "167 (In2Ga) 1.89 2.12 5.26 4.92 5.50 5.25 0.08", "168 (In3Ga) 2.07 2.22 -1.98 -1.92 -2.06 -1.99 0.71", "169 (In2Zn) 1.92 2.06 4.59 4.32 4.80 4.58 0.03", "170 (In2Zn) 1.92 2.04 4.87 4.37 5.20 4.86 0.33", "171 (In3Ga) 2.07 2.20 2.15 2.10 2.16 2.13 0.48", "172 (InGa2Zn) 1.90 2.33 3.62 3.42 3.78 3.62 0.56", "173 (In3Zn) 1.96 2.22 1.80 1.66 1.86 1.79 0.62"], "mean_size_of_C_Q_MHz": {"all": {"r²SCAN": 3.38, "LAK": 3.15, "HSE06": 3.55, "semicore r²SCAN": 3.37}, "the 42 with 3 metals": {"r²SCAN": 4.75, "LAK": 4.4, "HSE06": 4.99, "semicore r²SCAN": 4.75}, "the 60 with 4 metals": {"r²SCAN": 2.42, "LAK": 2.28, "HSE06": 2.55, "semicore r²SCAN": 2.41}}}, "run_times": ["r²SCAN ground state, with core levels and field gradients, in VASP (174 atoms): 924 s on 16 vCPUs (AMD EPYC).", "LAK ground state, with core levels and field gradients, in VASP (174 atoms): 1,114 s on 16 vCPUs (Intel Xeon).", "HSE06 ground state, with core levels and field gradients, in VASP (174 atoms): 3,149 s on 16 vCPUs (AMD EPYC).", "semicore r²SCAN ground state, with core levels and field gradients, in VASP (174 atoms): 1,971 s on 16 vCPUs (AMD EPYC)."]}